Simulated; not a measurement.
{"formula": "CaAl2O4", "space_group": "P2_1/c", "property": "infrared spectrum", "method": {"name": "r²SCAN, from the harmonic vibrations at Γ and the Born charges", "program": "dft", "known_error": "In our tests of r²SCAN on 200 measured infrared and Raman lines of 41 crystals, half of the frequencies were within 1.6% and nine in ten within 7%, soft ones worst, but no intensity was compared with a measurement."}, "notes": ["By symmetry, the optical modes are 42Ag + 42Bg, seen in Raman spectra alone; and 41Au + 40Bu, seen in infrared spectra alone.", "Only a few kinds of bond are examined in naming a mode's motion, so it may also stretch others.", "The lines are at their harmonic, transverse frequencies. Stability away from Γ wasn't calculated. Intensities are areas, averaged over directions and for a mole of the formula as it's written. A relative one has the largest as 100, and is null where symmetry forbids the line. Brackets give the direction of the field that is absorbed. Only the main shares of the kinetic energy are given.", "The remaining notes are on the crystal's structure and ground state.", "The measured crystal that matches it was made under high pressure, and may be only metastable at normal pressure.", "A real form can lie above another if it is made at high pressure or temperature. DFT can also misrank two forms, as r²SCAN puts rutile above anatase, and hcp Co above bcc.", "The gap in r²SCAN is typically 20 to 30% too narrow, by our tests."], "caution": "Some of these results are doubtful; see the notes after them.", "structure": {"cell": {"a": 7.937, "b": 8.604, "c": 10.274, "beta": 94.99}, "sites": [["Ca", "4e", 0.0008, 0.2141, 0.128], ["Ca", "4e", 0.4653, 0.2413, 0.1461], ["Al", "4e", 0.1787, 0.5559, 0.1388], ["Al", "4e", 0.2255, 0.0591, 0.3682], ["Al", "4e", 0.2934, 0.6081, 0.6162], ["Al", "4e", 0.304, 0.0976, 0.8901], ["O", "4e", 0.0212, 0.5156, 0.8301], ["O", "4e", 0.151, 0.7424, 0.0726], ["O", "4e", 0.2147, 0.0654, 0.0393], ["O", "4e", 0.23, 0.2442, 0.2921], ["O", "4e", 0.2712, 0.0777, 0.5376], ["O", "4e", 0.2844, 0.5752, 0.2974], ["O", "4e", 0.3495, 0.5665, 0.7824], ["O", "4e", 0.4886, 0.6578, 0.5612]], "relaxed_in": "r²SCAN", "starting_structure": "a measured one from the Crystallography Open Database"}, "values": {"infrared_active_lines": 81, "strongest_line_cm-1": 761, "its_intensity_km_per_mol": 373, "total_intensity_km_per_mol": 4437, "highest_polar_longitudinal_frequency_cm-1": 934, "lines": [{"frequency_cm-1": 75, "symmetry": "Au (∥ b)", "relative_intensity": 0, "raman_active": false, "kinetic_energy": "Ca 42%, O 40%, Al 18%"}, {"frequency_cm-1": 88, "symmetry": "Bg", "relative_intensity": null, "raman_active": true, "kinetic_energy": "O 47%, Ca 45%"}, {"frequency_cm-1": 90, "symmetry": "Ag", "relative_intensity": null, "raman_active": true, "kinetic_energy": "Ca 44%, O 44%"}, {"frequency_cm-1": 93, "symmetry": "Au (∥ b)", "relative_intensity": 1, "raman_active": false, "kinetic_energy": "O 49%, Ca 32%, Al 18%"}, {"frequency_cm-1": 95, "symmetry": "Bg", "relative_intensity": null, "raman_active": true, "kinetic_energy": "O 61%, Al 20%, Ca 19%"}, {"frequency_cm-1": 99, "symmetry": "Bu (⊥ b)", "relative_intensity": 3, "raman_active": false, "kinetic_energy": "Ca 49%, O 39%"}, {"frequency_cm-1": 107, "symmetry": "Bu (⊥ b)", "relative_intensity": 15, "raman_active": false, "kinetic_energy": "O 45%, Ca 39%, Al 17%"}, {"frequency_cm-1": 107, "symmetry": "Bg", "relative_intensity": null, "raman_active": true, "kinetic_energy": "O 49%, Al 26%, Ca 25%"}, {"frequency_cm-1": 113, "symmetry": "Bu (⊥ b)", "relative_intensity": 3, "raman_active": false, "kinetic_energy": "Ca 46%, O 40%"}, {"frequency_cm-1": 115, "symmetry": "Ag", "relative_intensity": null, "raman_active": true, "kinetic_energy": "O 62%, Al 24%"}, {"frequency_cm-1": 121, "symmetry": "Ag", "relative_intensity": null, "raman_active": true, "kinetic_energy": "Ca 59%, O 25%, Al 16%"}, {"frequency_cm-1": 125, "symmetry": "Bg", "relative_intensity": null, "raman_active": true, "kinetic_energy": "Ca 77%, O 18%"}, {"frequency_cm-1": 133, "symmetry": "Au (∥ b)", "relative_intensity": 0, "raman_active": false, "kinetic_energy": "O 60%, Ca 22%, Al 17%"}, {"frequency_cm-1": 135, "symmetry": "Au (∥ b)", "relative_intensity": 13, "raman_active": false, "kinetic_energy": "Ca 48%, O 38%"}, {"frequency_cm-1": 138, "symmetry": "Bg", "relative_intensity": null, "raman_active": true, "kinetic_energy": "O 48%, Ca 33%, Al 19%"}, {"frequency_cm-1": 143, "symmetry": "Ag", "relative_intensity": null, "raman_active": true, "kinetic_energy": "Ca 61%, O 30%"}, {"frequency_cm-1": 145, "symmetry": "Ag", "relative_intensity": null, "raman_active": true, "kinetic_energy": "O 44%, Ca 40%, Al 16%"}, {"frequency_cm-1": 153, "symmetry": "Au (∥ b)", "relative_intensity": 1, "raman_active": false, "kinetic_energy": "Ca 46%, O 37%, Al 17%"}, {"frequency_cm-1": 155, "symmetry": "Bg", "relative_intensity": null, "raman_active": true, "kinetic_energy": "O 42%, Ca 37%, Al 21%"}, {"frequency_cm-1": 162, "symmetry": "Au (∥ b)", "relative_intensity": 8, "raman_active": false, "kinetic_energy": "O 45%, Ca 31%, Al 25%"}, {"frequency_cm-1": 164, "symmetry": "Ag", "relative_intensity": null, "raman_active": true, "kinetic_energy": "O 49%, Ca 35%, Al 17%"}, {"frequency_cm-1": 165, "symmetry": "Bu (⊥ b)", "relative_intensity": 17, "raman_active": false, "kinetic_energy": "O 53%, Ca 31%, Al 15%"}, {"frequency_cm-1": 166, "symmetry": "Ag", "relative_intensity": null, "raman_active": true, "kinetic_energy": "O 55%, Al 25%, Ca 19%"}, {"frequency_cm-1": 167, "symmetry": "Bg", "relative_intensity": null, "raman_active": true, "kinetic_energy": "Ca 39%, O 38%, Al 23%"}, {"frequency_cm-1": 172, "symmetry": "Bu (⊥ b)", "relative_intensity": 3, "raman_active": false, "kinetic_energy": "O 75%"}, {"frequency_cm-1": 175, "symmetry": "Bg", "relative_intensity": null, "raman_active": true, "kinetic_energy": "O 48%, Ca 34%, Al 18%"}, {"frequency_cm-1": 180, "symmetry": "Au (∥ b)", "relative_intensity": 6, "raman_active": false, "kinetic_energy": "O 48%, Ca 39%"}, {"frequency_cm-1": 181, "symmetry": "Ag", "relative_intensity": null, "raman_active": true, "kinetic_energy": "Ca 62%, O 26%"}, {"frequency_cm-1": 189, "symmetry": "Bu (⊥ b)", "relative_intensity": 15, "raman_active": false, "kinetic_energy": "O 48%, Ca 37%"}, {"frequency_cm-1": 190, "symmetry": "Bg", "relative_intensity": null, "raman_active": true, "kinetic_energy": "O 39%, Al 32%, Ca 30%"}, {"frequency_cm-1": 191, "symmetry": "Ag", "relative_intensity": null, "raman_active": true, "kinetic_energy": "Ca 45%, Al 30%, O 24%"}, {"frequency_cm-1": 192, "symmetry": "Au (∥ b)", "relative_intensity": 0, "raman_active": false, "kinetic_energy": "Ca 51%, O 45%"}, {"frequency_cm-1": 193, "symmetry": "Bu (⊥ b)", "relative_intensity": 2, "raman_active": false, "kinetic_energy": "Ca 56%, O 28%, Al 16%"}, {"frequency_cm-1": 194, "symmetry": "Au (∥ b)", "relative_intensity": 0, "raman_active": false, "kinetic_energy": "Ca 51%, O 30%, Al 19%"}, {"frequency_cm-1": 199, "symmetry": "Au (∥ b)", "relative_intensity": 25, "raman_active": false, "kinetic_energy": "Ca 50%, O 38%"}, {"frequency_cm-1": 205, "symmetry": "Bg", "relative_intensity": null, "raman_active": true, "kinetic_energy": "Ca 42%, O 38%, Al 20%"}, {"frequency_cm-1": 206, "symmetry": "Ag", "relative_intensity": null, "raman_active": true, "kinetic_energy": "Ca 50%, O 33%, Al 17%"}, {"frequency_cm-1": 206, "symmetry": "Bu (⊥ b)", "relative_intensity": 20, "raman_active": false, "kinetic_energy": "Ca 46%, O 36%, Al 18%"}, {"frequency_cm-1": 216, "symmetry": "Ag", "relative_intensity": null, "raman_active": true, "kinetic_energy": "O 49%, Al 27%, Ca 24%"}, {"frequency_cm-1": 217, "symmetry": "Bu (⊥ b)", "relative_intensity": 23, "raman_active": false, "kinetic_energy": "O 52%, Ca 27%, Al 22%"}, {"frequency_cm-1": 218, "symmetry": "Au (∥ b)", "relative_intensity": 0, "raman_active": false, "kinetic_energy": "O 42%, Ca 30%, Al 28%"}, {"frequency_cm-1": 219, "symmetry": "Ag", "relative_intensity": null, "raman_active": true, "kinetic_energy": "O 50%, Al 28%, Ca 22%"}, {"frequency_cm-1": 225, "symmetry": "Bg", "relative_intensity": null, "raman_active": true, "kinetic_energy": "O 42%, Ca 35%, Al 23%"}, {"frequency_cm-1": 230, "symmetry": "Ag", "relative_intensity": null, "raman_active": true, "kinetic_energy": "O 46%, Al 29%, Ca 25%"}, {"frequency_cm-1": 238, "symmetry": "Au (∥ b)", "relative_intensity": 5, "raman_active": false, "kinetic_energy": "O 58%, Al 23%, Ca 19%"}, {"frequency_cm-1": 247, "symmetry": "Bu (⊥ b)", "relative_intensity": 5, "raman_active": false, "kinetic_energy": "O 66%, Al 18%, Ca 16%"}, {"frequency_cm-1": 251, "symmetry": "Bg", "relative_intensity": null, "raman_active": true, "kinetic_energy": "O 56%, Ca 32%"}, {"frequency_cm-1": 251, "symmetry": "Bu (⊥ b)", "relative_intensity": 0, "raman_active": false, "kinetic_energy": "O 46%, Ca 44%"}, {"frequency_cm-1": 257, "symmetry": "Au (∥ b)", "relative_intensity": 2, "raman_active": false, "kinetic_energy": "O 62%, Al 26%"}, {"frequency_cm-1": 258, "symmetry": "Bg", "relative_intensity": null, "raman_active": true, "kinetic_energy": "O 61%, Al 25%"}, {"frequency_cm-1": 262, "symmetry": "Bu (⊥ b)", "relative_intensity": 17, "raman_active": false, "kinetic_energy": "Ca 41%, O 37%, Al 22%"}, {"frequency_cm-1": 267, "symmetry": "Ag", "relative_intensity": null, "raman_active": true, "kinetic_energy": "O 54%, Al 31%, Ca 15%"}, {"frequency_cm-1": 272, "symmetry": "Ag", "relative_intensity": null, "raman_active": true, "kinetic_energy": "O 70%, Al 22%"}, {"frequency_cm-1": 275, "symmetry": "Au (∥ b)", "relative_intensity": 0, "raman_active": false, "kinetic_energy": "O 60%, Al 23%, Ca 17%"}, {"frequency_cm-1": 276, "symmetry": "Bg", "relative_intensity": null, "raman_active": true, "kinetic_energy": "Al 50%, O 42%"}, {"frequency_cm-1": 277, "symmetry": "Bu (⊥ b)", "relative_intensity": 2, "raman_active": false, "kinetic_energy": "O 62%, Al 31%"}, {"frequency_cm-1": 277, "symmetry": "Ag", "relative_intensity": null, "raman_active": true, "kinetic_energy": "O 67%, Ca 17%, Al 16%"}, {"frequency_cm-1": 284, "symmetry": "Bg", "relative_intensity": null, "raman_active": true, "kinetic_energy": "O 60%, Al 32%"}, {"frequency_cm-1": 287, "symmetry": "Bu (⊥ b)", "relative_intensity": 5, "raman_active": false, "kinetic_energy": "O 57%, Al 29%"}, {"frequency_cm-1": 290, "symmetry": "Bg", "relative_intensity": null, "raman_active": true, "kinetic_energy": "O 58%, Al 29%"}, {"frequency_cm-1": 292, "symmetry": "Bu (⊥ b)", "relative_intensity": 1, "raman_active": false, "kinetic_energy": "O 50%, Ca 34%, Al 15%"}, {"frequency_cm-1": 296, "symmetry": "Ag", "relative_intensity": null, "raman_active": true, "kinetic_energy": "O 55%, Al 42%"}, {"frequency_cm-1": 296, "symmetry": "Au (∥ b)", "relative_intensity": 1, "raman_active": false, "kinetic_energy": "O 69%, Al 18%"}, {"frequency_cm-1": 299, "symmetry": "Bg", "relative_intensity": null, "raman_active": true, "kinetic_energy": "O 53%, Ca 27%, Al 20%"}, {"frequency_cm-1": 299, "symmetry": "Ag", "relative_intensity": null, "raman_active": true, "kinetic_energy": "O 56%, Al 38%"}, {"frequency_cm-1": 305, "symmetry": "Au (∥ b)", "relative_intensity": 0, "raman_active": false, "kinetic_energy": "O 53%, Al 31%, Ca 15%"}, {"frequency_cm-1": 309, "symmetry": "Bg", "relative_intensity": null, "raman_active": true, "kinetic_energy": "O 45%, Al 31%, Ca 24%"}, {"frequency_cm-1": 313, "symmetry": "Bg", "relative_intensity": null, "raman_active": true, "kinetic_energy": "O 69%, Al 22%"}, {"frequency_cm-1": 315, "symmetry": "Bu (⊥ b)", "relative_intensity": 5, "raman_active": false, "kinetic_energy": "O 55%, Al 32%"}, {"frequency_cm-1": 317, "symmetry": "Au (∥ b)", "relative_intensity": 3, "raman_active": false, "kinetic_energy": "O 54%, Al 31%, Ca 15%"}, {"frequency_cm-1": 322, "symmetry": "Ag", "relative_intensity": null, "raman_active": true, "kinetic_energy": "O 72%, Al 17%"}, {"frequency_cm-1": 341, "symmetry": "Au (∥ b)", "relative_intensity": 0, "raman_active": false, "kinetic_energy": "O 64%, Al 34%"}, {"frequency_cm-1": 342, "symmetry": "Bu (⊥ b)", "relative_intensity": 9, "raman_active": false, "kinetic_energy": "O 64%, Al 32%"}, {"frequency_cm-1": 348, "symmetry": "Bu (⊥ b)", "relative_intensity": 7, "raman_active": false, "kinetic_energy": "O 59%, Al 31%"}, {"frequency_cm-1": 351, "symmetry": "Au (∥ b)", "relative_intensity": 0, "raman_active": false, "kinetic_energy": "O 72%, Al 24%"}, {"frequency_cm-1": 351, "symmetry": "Bg", "relative_intensity": null, "raman_active": true, "kinetic_energy": "O 63%, Al 28%"}, {"frequency_cm-1": 358, "symmetry": "Ag", "relative_intensity": null, "raman_active": true, "kinetic_energy": "O 61%, Al 29%"}, {"frequency_cm-1": 366, "symmetry": "Bg", "relative_intensity": null, "raman_active": true, "kinetic_energy": "O 59%, Al 31%"}, {"frequency_cm-1": 367, "symmetry": "Ag", "relative_intensity": null, "raman_active": true, "kinetic_energy": "O 57%, Al 33%"}, {"frequency_cm-1": 373, "symmetry": "Bu (⊥ b)", "relative_intensity": 2, "raman_active": false, "kinetic_energy": "O 62%, Al 30%"}, {"frequency_cm-1": 374, "symmetry": "Au (∥ b)", "relative_intensity": 0, "raman_active": false, "kinetic_energy": "O 61%, Al 34%"}, {"frequency_cm-1": 380, "symmetry": "Bu (⊥ b)", "relative_intensity": 0, "raman_active": false, "kinetic_energy": "O 66%, Al 33%"}, {"frequency_cm-1": 392, "symmetry": "Au (∥ b)", "relative_intensity": 2, "raman_active": false, "kinetic_energy": "O 61%, Al 33%"}, {"frequency_cm-1": 393, "symmetry": "Ag", "relative_intensity": null, "raman_active": true, "kinetic_energy": "O 59%, Al 37%"}, {"frequency_cm-1": 403, "symmetry": "Bg", "relative_intensity": null, "raman_active": true, "kinetic_energy": "O 57%, Al 40%"}, {"frequency_cm-1": 406, "symmetry": "Au (∥ b)", "relative_intensity": 30, "raman_active": false, "kinetic_energy": "Al 52%, O 48%"}, {"frequency_cm-1": 409, "symmetry": "Bu (⊥ b)", "relative_intensity": 53, "raman_active": false, "kinetic_energy": "O 64%, Al 32%"}, {"frequency_cm-1": 430, "symmetry": "Bu (⊥ b)", "relative_intensity": 16, "raman_active": false, "kinetic_energy": "Al 59%, O 40%"}, {"frequency_cm-1": 430, "symmetry": "Au (∥ b)", "relative_intensity": 1, "raman_active": false, "kinetic_energy": "O 50%, Al 39%"}, {"frequency_cm-1": 431, "symmetry": "Ag", "relative_intensity": null, "raman_active": true, "kinetic_energy": "O 57%, Al 40%"}, {"frequency_cm-1": 432, "symmetry": "Bg", "relative_intensity": null, "raman_active": true, "kinetic_energy": "O 64%, Al 28%"}, {"frequency_cm-1": 444, "symmetry": "Ag", "relative_intensity": null, "raman_active": true, "kinetic_energy": "O 81%, Al 17%"}, {"frequency_cm-1": 445, "symmetry": "Bu (⊥ b)", "relative_intensity": 4, "raman_active": false, "kinetic_energy": "O 69%, Al 29%"}, {"frequency_cm-1": 445, "symmetry": "Au (∥ b)", "relative_intensity": 2, "raman_active": false, "kinetic_energy": "O 67%, Al 31%"}, {"frequency_cm-1": 448, "symmetry": "Ag", "relative_intensity": null, "raman_active": true, "kinetic_energy": "O 70%, Al 25%"}, {"frequency_cm-1": 457, "symmetry": "Bg", "relative_intensity": null, "raman_active": true, "kinetic_energy": "O 70%, Al 26%"}, {"frequency_cm-1": 464, "symmetry": "Bu (⊥ b)", "relative_intensity": 8, "raman_active": false, "kinetic_energy": "O 71%, Al 27%"}, {"frequency_cm-1": 465, "symmetry": "Bg", "relative_intensity": null, "raman_active": true, "kinetic_energy": "O 62%, Al 36%"}, {"frequency_cm-1": 471, "symmetry": "Ag", "relative_intensity": null, "raman_active": true, "kinetic_energy": "O 70%, Al 26%"}, {"frequency_cm-1": 473, "symmetry": "Au (∥ b)", "relative_intensity": 5, "raman_active": false, "kinetic_energy": "O 68%, Al 28%"}, {"frequency_cm-1": 479, "symmetry": "Bg", "relative_intensity": null, "raman_active": true, "kinetic_energy": "O 73%, Al 21%"}, {"frequency_cm-1": 520, "symmetry": "Ag", "relative_intensity": null, "raman_active": true, "kinetic_energy": "O 93%"}, {"frequency_cm-1": 527, "symmetry": "Au (∥ b)", "relative_intensity": 5, "raman_active": false, "kinetic_energy": "O 82%, Al 15%"}, {"frequency_cm-1": 529, "symmetry": "Bg", "relative_intensity": null, "raman_active": true, "kinetic_energy": "O 81%, Al 17%"}, {"frequency_cm-1": 542, "symmetry": "Bg", "relative_intensity": null, "raman_active": true, "kinetic_energy": "O 77%, Al 22%"}, {"frequency_cm-1": 542, "symmetry": "Bu (⊥ b)", "relative_intensity": 2, "raman_active": false, "kinetic_energy": "O 79%, Al 20%"}, {"frequency_cm-1": 551, "symmetry": "Bu (⊥ b)", "relative_intensity": 7, "raman_active": false, "kinetic_energy": "O 66%, Al 34%"}, {"frequency_cm-1": 565, "symmetry": "Ag", "relative_intensity": null, "raman_active": true, "kinetic_energy": "O 66%, Al 34%"}, {"frequency_cm-1": 571, "symmetry": "Bu (⊥ b)", "relative_intensity": 19, "raman_active": false, "kinetic_energy": "O 64%, Al 36%"}, {"frequency_cm-1": 573, "symmetry": "Au (∥ b)", "relative_intensity": 0, "raman_active": false, "kinetic_energy": "O 70%, Al 30%", "motion": "stretches Al–O"}, {"frequency_cm-1": 579, "symmetry": "Bg", "relative_intensity": null, "raman_active": true, "kinetic_energy": "O 75%, Al 25%"}, {"frequency_cm-1": 582, "symmetry": "Au (∥ b)", "relative_intensity": 0, "raman_active": false, "kinetic_energy": "O 69%, Al 30%", "motion": "stretches Al–O"}, {"frequency_cm-1": 609, "symmetry": "Au (∥ b)", "relative_intensity": 19, "raman_active": false, "kinetic_energy": "Al 50%, O 50%", "motion": "stretches Al–O"}, {"frequency_cm-1": 612, "symmetry": "Ag", "relative_intensity": null, "raman_active": true, "kinetic_energy": "O 66%, Al 34%", "motion": "stretches Al–O"}, {"frequency_cm-1": 628, "symmetry": "Ag", "relative_intensity": null, "raman_active": true, "kinetic_energy": "Al 63%, O 37%", "motion": "stretches Al–O"}, {"frequency_cm-1": 634, "symmetry": "Au (∥ b)", "relative_intensity": 11, "raman_active": false, "kinetic_energy": "Al 51%, O 49%", "motion": "stretches Al–O"}, {"frequency_cm-1": 636, "symmetry": "Bu (⊥ b)", "relative_intensity": 39, "raman_active": false, "kinetic_energy": "O 62%, Al 38%", "motion": "stretches Al–O"}, {"frequency_cm-1": 639, "symmetry": "Ag", "relative_intensity": null, "raman_active": true, "kinetic_energy": "O 58%, Al 41%", "motion": "stretches Al–O"}, {"frequency_cm-1": 651, "symmetry": "Bu (⊥ b)", "relative_intensity": 99, "raman_active": false, "kinetic_energy": "Al 52%, O 47%", "motion": "stretches Al–O"}, {"frequency_cm-1": 658, "symmetry": "Bu (⊥ b)", "relative_intensity": 11, "raman_active": false, "kinetic_energy": "Al 60%, O 40%", "motion": "stretches Al–O"}, {"frequency_cm-1": 658, "symmetry": "Bg", "relative_intensity": null, "raman_active": true, "kinetic_energy": "Al 65%, O 34%", "motion": "stretches Al–O"}, {"frequency_cm-1": 665, "symmetry": "Ag", "relative_intensity": null, "raman_active": true, "kinetic_energy": "Al 58%, O 42%", "motion": "stretches Al–O"}, {"frequency_cm-1": 667, "symmetry": "Au (∥ b)", "relative_intensity": 97, "raman_active": false, "kinetic_energy": "Al 57%, O 43%", "motion": "stretches Al–O"}, {"frequency_cm-1": 667, "symmetry": "Bg", "relative_intensity": null, "raman_active": true, "kinetic_energy": "Al 60%, O 40%", "motion": "stretches Al–O"}, {"frequency_cm-1": 679, "symmetry": "Bg", "relative_intensity": null, "raman_active": true, "kinetic_energy": "Al 53%, O 46%", "motion": "stretches Al–O"}, {"frequency_cm-1": 695, "symmetry": "Bu (⊥ b)", "relative_intensity": 37, "raman_active": false, "kinetic_energy": "Al 60%, O 40%", "motion": "stretches Al–O"}, {"frequency_cm-1": 699, "symmetry": "Au (∥ b)", "relative_intensity": 0, "raman_active": false, "kinetic_energy": "Al 56%, O 43%", "motion": "stretches Al–O"}, {"frequency_cm-1": 699, "symmetry": "Ag", "relative_intensity": null, "raman_active": true, "kinetic_energy": "Al 64%, O 35%", "motion": "stretches Al–O"}, {"frequency_cm-1": 711, "symmetry": "Bg", "relative_intensity": null, "raman_active": true, "kinetic_energy": "Al 62%, O 37%", "motion": "stretches Al–O"}, {"frequency_cm-1": 721, "symmetry": "Bu (⊥ b)", "relative_intensity": 14, "raman_active": false, "kinetic_energy": "O 58%, Al 42%", "motion": "stretches Al–O"}, {"frequency_cm-1": 734, "symmetry": "Ag", "relative_intensity": null, "raman_active": true, "kinetic_energy": "O 51%, Al 48%", "motion": "stretches Al–O"}, {"frequency_cm-1": 736, "symmetry": "Bg", "relative_intensity": null, "raman_active": true, "kinetic_energy": "O 56%, Al 44%", "motion": "stretches Al–O"}, {"frequency_cm-1": 749, "symmetry": "Bg", "relative_intensity": null, "raman_active": true, "kinetic_energy": "O 80%, Al 20%", "motion": "stretches Al–O"}, {"frequency_cm-1": 752, "symmetry": "Au (∥ b)", "relative_intensity": 0, "raman_active": false, "kinetic_energy": "O 53%, Al 47%", "motion": "stretches Al–O"}, {"frequency_cm-1": 756, "symmetry": "Ag", "relative_intensity": null, "raman_active": true, "kinetic_energy": "O 66%, Al 34%", "motion": "stretches Al–O"}, {"frequency_cm-1": 760, "symmetry": "Au (∥ b)", "relative_intensity": 0, "raman_active": false, "kinetic_energy": "O 71%, Al 28%", "motion": "stretches Al–O"}, {"frequency_cm-1": 761, "symmetry": "Bu (⊥ b)", "relative_intensity": 100, "raman_active": false, "kinetic_energy": "O 69%, Al 31%", "motion": "stretches Al–O"}, {"frequency_cm-1": 773, "symmetry": "Ag", "relative_intensity": null, "raman_active": true, "kinetic_energy": "O 70%, Al 30%", "motion": "stretches Al–O"}, {"frequency_cm-1": 775, "symmetry": "Bg", "relative_intensity": null, "raman_active": true, "kinetic_energy": "O 73%, Al 27%", "motion": "stretches Al–O"}, {"frequency_cm-1": 775, "symmetry": "Au (∥ b)", "relative_intensity": 66, "raman_active": false, "kinetic_energy": "O 69%, Al 30%", "motion": "stretches Al–O"}, {"frequency_cm-1": 776, "symmetry": "Bu (⊥ b)", "relative_intensity": 2, "raman_active": false, "kinetic_energy": "O 71%, Al 29%", "motion": "stretches Al–O"}, {"frequency_cm-1": 785, "symmetry": "Bu (⊥ b)", "relative_intensity": 59, "raman_active": false, "kinetic_energy": "O 73%, Al 27%", "motion": "stretches Al–O"}, {"frequency_cm-1": 788, "symmetry": "Ag", "relative_intensity": null, "raman_active": true, "kinetic_energy": "O 71%, Al 28%", "motion": "stretches Al–O"}, {"frequency_cm-1": 790, "symmetry": "Au (∥ b)", "relative_intensity": 31, "raman_active": false, "kinetic_energy": "O 69%, Al 31%", "motion": "stretches Al–O"}, {"frequency_cm-1": 795, "symmetry": "Bg", "relative_intensity": null, "raman_active": true, "kinetic_energy": "O 70%, Al 30%", "motion": "stretches Al–O"}, {"frequency_cm-1": 808, "symmetry": "Au (∥ b)", "relative_intensity": 4, "raman_active": false, "kinetic_energy": "O 76%, Al 24%", "motion": "stretches Al–O"}, {"frequency_cm-1": 811, "symmetry": "Ag", "relative_intensity": null, "raman_active": true, "kinetic_energy": "O 71%, Al 29%", "motion": "stretches Al–O"}, {"frequency_cm-1": 814, "symmetry": "Bg", "relative_intensity": null, "raman_active": true, "kinetic_energy": "O 70%, Al 30%", "motion": "stretches Al–O"}, {"frequency_cm-1": 823, "symmetry": "Ag", "relative_intensity": null, "raman_active": true, "kinetic_energy": "O 70%, Al 30%", "motion": "stretches Al–O"}, {"frequency_cm-1": 823, "symmetry": "Bu (⊥ b)", "relative_intensity": 75, "raman_active": false, "kinetic_energy": "O 70%, Al 30%", "motion": "stretches Al–O"}, {"frequency_cm-1": 834, "symmetry": "Au (∥ b)", "relative_intensity": 52, "raman_active": false, "kinetic_energy": "O 73%, Al 27%", "motion": "stretches Al–O"}, {"frequency_cm-1": 840, "symmetry": "Bg", "relative_intensity": null, "raman_active": true, "kinetic_energy": "O 81%, Al 19%", "motion": "stretches Al–O"}, {"frequency_cm-1": 844, "symmetry": "Bu (⊥ b)", "relative_intensity": 55, "raman_active": false, "kinetic_energy": "O 72%, Al 28%", "motion": "stretches Al–O"}, {"frequency_cm-1": 852, "symmetry": "Ag", "relative_intensity": null, "raman_active": true, "kinetic_energy": "O 79%, Al 21%", "motion": "stretches Al–O"}, {"frequency_cm-1": 853, "symmetry": "Bu (⊥ b)", "relative_intensity": 1, "raman_active": false, "kinetic_energy": "O 72%, Al 27%", "motion": "stretches Al–O"}, {"frequency_cm-1": 857, "symmetry": "Ag", "relative_intensity": null, "raman_active": true, "kinetic_energy": "O 78%, Al 22%", "motion": "stretches Al–O"}, {"frequency_cm-1": 861, "symmetry": "Bg", "relative_intensity": null, "raman_active": true, "kinetic_energy": "O 73%, Al 26%", "motion": "stretches Al–O"}, {"frequency_cm-1": 864, "symmetry": "Ag", "relative_intensity": null, "raman_active": true, "kinetic_energy": "O 79%, Al 21%", "motion": "stretches Al–O"}, {"frequency_cm-1": 868, "symmetry": "Bu (⊥ b)", "relative_intensity": 35, "raman_active": false, "kinetic_energy": "O 75%, Al 25%", "motion": "stretches Al–O"}, {"frequency_cm-1": 869, "symmetry": "Au (∥ b)", "relative_intensity": 1, "raman_active": false, "kinetic_energy": "O 68%, Al 31%", "motion": "stretches Al–O"}, {"frequency_cm-1": 875, "symmetry": "Bg", "relative_intensity": null, "raman_active": true, "kinetic_energy": "O 73%, Al 26%", "motion": "stretches Al–O"}, {"frequency_cm-1": 877, "symmetry": "Au (∥ b)", "relative_intensity": 3, "raman_active": false, "kinetic_energy": "O 79%, Al 21%", "motion": "stretches Al–O"}, {"frequency_cm-1": 879, "symmetry": "Bg", "relative_intensity": null, "raman_active": true, "kinetic_energy": "O 74%, Al 26%", "motion": "stretches Al–O"}, {"frequency_cm-1": 883, "symmetry": "Au (∥ b)", "relative_intensity": 1, "raman_active": false, "kinetic_energy": "O 75%, Al 24%", "motion": "stretches Al–O"}, {"frequency_cm-1": 893, "symmetry": "Bu (⊥ b)", "relative_intensity": 1, "raman_active": false, "kinetic_energy": "O 78%, Al 22%", "motion": "stretches Al–O"}]}, "ground_state": {"method": "r²SCAN", "program": "dft", "energy_above_hull_meV_per_atom": 10, "magnetic_order": "none"}, "notes_on_the_results": {"notes": ["The second strongest line, at 651 cm⁻¹, is 99% as strong as the strongest, so a small error could make them change places.", "The Born charges, as means over directions and each element's atoms, are 2.41 for Ca, 2.53 for Al and −1.87 for O. A line's dipole needn't follow from the mean Born charges, since their principal values run from −2.32 to −1.34 for O.", "The remaining notes are on the crystal's structure and ground state.", "The crystal lies 10 meV per atom above another structure of this formula, one from the Materials Project in space group P2_1/m."]}, "run_times": {"this_property": ["r²SCAN DFPT Γ-point phonons, permittivity and Born charges with their ground state (56 atoms, 18 k-points, further k-points of its own for the field's response): 2.3 min on 16 vCPUs (AMD EPYC)."]}}